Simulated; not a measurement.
{"formula": "Ru2Rh2Pt", "space_group": "P-3m1", "property": "optical response and colour of a metal", "method": {"name": "r²SCAN", "program": "dft", "known_error": "In our tests on 21 metals, its reflectance near 633 nm missed the measured one by 4 percentage points in the median, but by 19 to 28 in copper, TiN and AuAl₂, and in an earlier test by 38 in VN."}, "notes": ["The spectrum is that of independent particles, without local fields or spin–orbit coupling. The free electrons' damping isn't calculated, but taken as 0.1 eV. The transitions between bands are smeared by 0.1 eV, and their lifetimes, which would smooth peaks and dips, are left out.", "A reflectance is a flat surface's at normal incidence, and the colour is that of its mirror reflection in daylight. They and ε are means over polarisations. The film is free-standing and has that mean ε, and the sunlight is AM1.5G. The sphere is far smaller than the wavelength, and a value for a range is a mean over photon energy. The dip is the lowest clear local minimum from 390 to 750 nm, and its place is only rough.", "The lowest plasmon is taken as the first energy at which ε₁ rises through zero with an ε₂ under 2, or under 5 if that zero is sharp."], "values": {"unscreened_plasma_energy_of_free_electrons_eV": 7.11, "least_unscreened_plasma_energy_over_polarisations_eV": 4.98, "polarisation_of_plasmon_and_onset": "across c", "lowest_plasmon_eV": null, "interband_onset_eV": null, "reflectance_percent": {"450 nm": 75, "550 nm": 73, "633 nm": 76, "650 nm": 76}, "permittivity_at_633_nm": {"ε1": -26, "ε2": 44}, "dip_in_reflectance": {"wavelength_nm": 540, "reflectance_percent": 73}, "interband_ε2": {"0.5 eV": 192, "0.75 eV": 133, "1 eV": 75, "1.25 eV": 55, "1.5 eV": 54, "2 eV": 42, "3 eV": 23, "5 eV": 5.3}, "plasmonic_quality_−ε1/ε2_at_633_nm": 0.58, "colour_CIELAB": {"L*": 89, "a*": 1, "b*": 0, "C*": 1}, "sunlight_absorbed_by_an_opaque_piece_percent": 22, "daylight_through_a_10_nm_film_percent": 8, "width_of_hyperbolic_range_eV": 0.0, "absorption_of_a_small_sphere_in_water_um2_per_um3": {"400 to 700 nm": 6.3, "700 to 1350 nm": 2.0}, "mean_interband_ε2_from_800_to_2500_nm": 95}, "structure": {"cell": {"a": 2.712, "c": 10.958}, "sites": [["Ru", "2d", "1/3", "2/3", 0.4051], ["Rh", "2d", "1/3", "2/3", 0.7883], ["Pt", "1a", 0, 0, 0]], "relaxed_in": "r²SCAN", "starting_structure": "a calculated one from the Alexandria database"}, "ground_state": {"method": "r²SCAN", "program": "dft", "energy_above_hull_meV_per_atom": 0, "magnetic_order": "none"}, "notes_on_the_results": {"notes": ["The free electrons' plasma energy is 7.11 eV (8.0 across c and 5.0 along c). The plasmon is given for light polarised across c, where the crystal conducts best. That polarisation's ε₁ first rises through zero at 9.60 eV, but with an ε₂ of 2.1 that is too damped to count as a plasmon. With such a loss a zero counts only if its width is under a fifth of its energy, and this one's width is 4.76 eV. That polarisation has no plasmon up to 24 eV.", "For light polarised across c, the ε₂ of the transitions between bands is already over 1 at 0.3 eV, the lowest energy that is looked at, so no onset is given.", "At 633 nm, depending on the polarisation, it reflects 74% across c and 80% along c, a contrast of 6 points.", "The absorption of a small sphere of it in water has no strong, clear peak between 0.5 and 5 eV, but rises to 56 μm² per μm³ by 5 eV. The sphere's plasmon needs ε₁ near −3.5 and a small ε₂.", "From 0.41 eV to 0.48 eV, ε₁ is negative for one polarisation and positive for another. But to count as hyperbolic it has to be larger in size than ε₂ in both, and no such range is 0.05 eV wide. Within that stretch it comes nearest at 0.44 eV, where ε is −238 + 215i across c and 5.5 + 319i along c."]}, "run_times": {"this_property": ["r²SCAN single point with independent-particle optics (5 atoms, 972 k-points, 94 bands, k·p interpolation between the k-points): 73 s on 4 vCPUs (AMD EPYC)."]}}